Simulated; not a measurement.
{"formula": "Au3InSn3", "space_group": "R-3", "property": "Bader charges", "method": {"name": "r²SCAN, with Bader's analysis of the density", "program": "our DFT code", "known_error": "In our tests on over 100 crystals, our DFT code's and VASP's mean charges of an element differed by 0.01 e in the median, and by about 0.3 e at most, in perchlorates, where our DFT code's match a calculation with all the electrons."}, "notes": ["A Bader charge is not an oxidation state: in a salt it's usually smaller, and in an alloy it also counts how the atoms share the space.", "Our own script averages the atoms' charges, and gives any maximum of the density on a bond between two like atoms of a non-metal or metalloid to those atoms.", "Electrons between the atoms, as in an electride, count as an atom's unless the density has a maximum there.", "The values leave out spin–orbit coupling."], "values": {"mean_charges_e": {"Au": -0.88, "In": 0.66, "Sn": 0.66}, "mean_basin_volumes_Å3": {"Au": 27.2, "In": 19.8, "Sn": 24.5}}, "structure": {"cell": {"a": 8.092, "c": 18.52}, "sites": [["Au", "18f", 0.0091, 0.3751, 0.4222], ["In", "6c", 0, 0, 0.1642], ["Sn", "18f", 0.0086, 0.2963, 0.6016]], "relaxed_in": "r²SCAN", "starting_structure": "a calculated one from the Alexandria database"}, "ground_state": {"method": "r²SCAN", "program": "our DFT code", "energy_above_hull_meV_per_atom": 104, "magnetic_order": "none"}, "run_times": {"this_property": ["Our DFT code, r²SCAN single point with Bader charges (14 atoms, 324 k-points): 11 s on 16 vCPUs (AMD EPYC)."]}}